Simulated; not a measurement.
{"material": "amorphous Ge₀.₆Si₀.₄O₂ on InGaP₂", "family": "amorphous insulators on silicon, germanium and other cubic channels", "design": {"channel": "InGaP2", "host": "Ge", "guest": "Si", "share": 0.4, "nitrogen": 0}, "what": "one periodic stack of amorphous Ge₀.₆Si₀.₄O₂ and InGaP₂(001), with two interfaces", "formula": "Ga24In24Ge30O112P40Si20", "method": "A stack is periodic, with two abrupt interfaces on InGaP₂(001), and has no native oxide, interlayer, hydrogen or fixed charge. Both of the channel's faces end in Ga and In. The insulator has just enough extra anions to take the electrons of the faces' cut bonds. The channel is an unstrained, ordered cell of eight atoms, and not a random alloy. The insulator was melted and quenched between the faces by the learned potential PET-MAD, with every mass set to 25 u, under restraints that keep the channel whole, its back bonds free of anions, the anions apart and the film unpolarised. Then r²SCAN relaxed it for up to about eight steps at one k-point, with the channel's inner planes held, and lined up the two sides by the potentials at their atoms. The insulator's edges are medians over 6 cells of the glass alone, which PET-MAD quenched and r²SCAN relaxed. They are from PBE0 with 1/ε∞ of exact exchange, in one snapshot of PET-MAD's zero-point and 300 K vibrations. The channel's edges are HSE06's at r²SCAN's lattice, with the valence edge raised as spin–orbit coupling raises r²SCAN's. The code is our DFT code, but for the channel's lattice and spin–orbit shift and the glass's ε∞, which are VASP's.", "check_against_measurements": {"summary": "This method failed its check, against internal photoemission from one group on 12 channels and photoemission from seven groups on silicon. Between channels, a change in the insulator's conduction edge over the channel's valence edge was 0.68 eV off (root mean square), where 0.5 was allowed and predicting no change gives 0.70. A change of insulator was 0.69 eV off for electrons, against 0.64, and 0.87 for holes, against 0.92. Without silica, both were about twice as far off as predicting no change. Against internal photoemission, the conduction edges of insulators other than silica lay 0.5 eV too low on silicon, on average, and 0.5 eV too high on germanium. Barriers for holes were 0.7 eV too high on average, and Al₂O₃'s and HfO₂'s on silicon 0.9 to 2.3 eV too high. Nine of the alloy channels weren't compared, SiGe among them. The channel's gap, which the barrier for electrons subtracts, is unchecked, as are the density, the permittivity and the bonds.", "properties": {}}, "caveats": ["The potential feels no long-range field, and it sets where the ions near the interface end up, and so the interface's dipole. Melting eight pairs again in r²SCAN moved their mean barriers by up to 0.7 eV, and the standard errors leave that out.", "A stack has a gap if r²SCAN gives it over 0.3 eV at its one k-point. The others are averaged in, and the mean is unsound if they are the majority.", "By our own rule, a cell is partly crystallised if its cations' strongest Bragg peak is over half a perfect crystal's. Glassy ones have 0.15 to 0.4 of it, and some lie between.", "The hybrid's gaps of these glasses can miss those of real films by about 2 eV either way. Silica's is 9.9 eV against a measured 8.9 (Afanas'ev and Stesmans, 2000)."], "this_stack": {"electron_barrier_ev": 2.472, "hole_barrier_ev": 3.588, "r2scan_gap_at_one_k_point_ev": 1.904}, "mean_of_all_stacks": {"electron_barrier_ev": 2.115, "hole_barrier_ev": 3.945, "percent_with_a_gap": 50.0}, "partly_crystallised": false, "strongest_bragg_peak_of_the_cations": 0.244, "mean_atom_of_the_channel_faces": {"bonds_to_insulator_anions": 2.438, "bonds_to_insulator_cations": 0.25, "bonds_along_the_face": 0.0, "share_with_under_four_bonds": 0.0}, "largest_force_left_ev_angstrom": 0.131, "quench_ps": 14.1, "structure_from_learned_potential": {"lattice_angstrom": [[11.355, 0.0, 0.0], [0.0, 11.355, 0.0], [0.0, 0.0, 33.395]], "sites_fractional": [["Ga", 0.0258, 0.0341, 0.4271], ["In", 0.2818, 0.2744, 0.433], ["Ga", 0.0203, 0.5116, 0.4231], ["In", 0.2447, 0.7582, 0.4232], ["Ga", 0.4916, 0.0002, 0.4242], ["In", 0.7529, 0.2836, 0.4256], ["Ga", 0.4972, 0.5092, 0.4024], ["In", 0.7238, 0.7115, 0.4319], ["P", 0.1284, 0.3728, 0.386], ["P", 0.3886, 0.1366, 0.3839], ["P", 0.1137, 0.8894, 0.3834], ["P", 0.371, 0.6406, 0.3751], ["P", 0.6251, 0.3784, 0.3729], ["P", 0.8889, 0.1412, 0.387], ["P", 0.6174, 0.8651, 0.3868], ["P", 0.8936, 0.6373, 0.3845], ["Ga", 0.0043, 0.2535, 0.3414], ["In", 0.2547, 0.0067, 0.3408], ["Ga", 0.0013, 0.7588, 0.3405], ["In", 0.2455, 0.4969, 0.3381], ["Ga", 0.5016, 0.249, 0.338], ["In", 0.7531, 0.0005, 0.3446], ["Ga", 0.5051, 0.7561, 0.3388], ["In", 0.7666, 0.5144, 0.3381], ["P", 0.1144, 0.125, 0.2975], ["P", 0.3856, 0.375, 0.2975], ["P", 0.1144, 0.625, 0.2975], ["P", 0.3856, 0.875, 0.2975], ["P", 0.6144, 0.125, 0.2975], ["P", 0.8856, 0.375, 0.2975], ["P", 0.6144, 0.625, 0.2975], ["P", 0.8856, 0.875, 0.2975], ["Ga", 0.0, 0.0, 0.255], ["In", 0.25, 0.25, 0.255], ["Ga", 0.0, 0.5, 0.255], ["In", 0.25, 0.75, 0.255], ["Ga", 0.5, 0.0, 0.255], ["In", 0.75, 0.25, 0.255], ["Ga", 0.5, 0.5, 0.255], ["In", 0.75, 0.75, 0.255], ["P", 0.1144, 0.375, 0.2125], ["P", 0.3856, 0.125, 0.2125], ["P", 0.1144, 0.875, 0.2125], ["P", 0.3856, 0.625, 0.2125], ["P", 0.6144, 0.375, 0.2125], ["P", 0.8856, 0.125, 0.2125], ["P", 0.6144, 0.875, 0.2125], ["P", 0.8856, 0.625, 0.2125], ["Ga", 0.0, 0.25, 0.17], ["In", 0.25, 0.0, 0.17], ["Ga", 0.0, 0.75, 0.17], ["In", 0.25, 0.5, 0.17], ["Ga", 0.5, 0.25, 0.17], ["In", 0.75, 0.0, 0.17], ["Ga", 0.5, 0.75, 0.17], ["In", 0.75, 0.5, 0.17], ["P", 0.1144, 0.125, 0.1275], ["P", 0.3856, 0.375, 0.1275], ["P", 0.1144, 0.625, 0.1275], ["P", 0.3856, 0.875, 0.1275], ["P", 0.6144, 0.125, 0.1275], ["P", 0.8856, 0.375, 0.1275], ["P", 0.6144, 0.625, 0.1275], ["P", 0.8856, 0.875, 0.1275], ["Ga", 0.0023, 0.0006, 0.0845], ["In", 0.2526, 0.246, 0.0837], ["Ga", 0.0041, 0.4989, 0.0843], ["In", 0.2562, 0.7436, 0.085], ["Ga", 0.5002, 0.0006, 0.0856], ["In", 0.7472, 0.2551, 0.0845], ["Ga", 0.5092, 0.4947, 0.0846], ["In", 0.7576, 0.7464, 0.084], ["P", 0.1164, 0.3719, 0.0398], ["P", 0.3912, 0.1225, 0.0411], ["P", 0.13, 0.8804, 0.0454], ["P", 0.394, 0.6193, 0.0412], ["P", 0.6071, 0.3675, 0.0403], ["P", 0.8888, 0.1301, 0.0425], ["P", 0.6204, 0.8788, 0.0439], ["P", 0.9001, 0.627, 0.0397], ["Ga", 0.994, 0.2535, 0.9963], ["In", 0.2769, 0.9804, 0.9976], ["Ga", 0.0313, 0.756, 0.0018], ["In", 0.2713, 0.4784, 0.9999], ["Ga", 0.475, 0.1987, 0.9791], ["In", 0.7261, 0.0325, 0.0041], ["Ga", 0.5126, 0.7503, 0.0024], ["In", 0.7591, 0.4883, 0.0068], ["O", 0.897, 0.052, 0.6942], ["O", 0.8914, 0.4299, 0.8912], ["O", 0.4214, 0.8637, 0.5357], ["O", 0.4442, 0.618, 0.5939], ["O", 0.1773, 0.2345, 0.538], ["O", 0.6026, 0.972, 0.6901], ["O", 0.6452, 0.6727, 0.6424], ["O", 0.6808, 0.4021, 0.4726], ["O", 0.5389, 0.9906, 0.8383], ["O", 0.5473, 0.4843, 0.5321], ["O", 0.6014, 0.0289, 0.5753], ["Ge", 0.3851, 0.4105, 0.9179], ["Ge", 0.9745, 0.6916, 0.763], ["O", 0.0425, 0.3354, 0.8018], ["O", 0.626, 0.9424, 0.4989], ["Ge", 0.688, 0.113, 0.9156], ["Si", 0.1632, 0.2139, 0.6925], ["Ge", 0.4763, 0.9572, 0.661], ["Ge", 0.5475, 0.7242, 0.6065], ["Ge", 0.1164, 0.6199, 0.5941], ["Si", 0.3076, 0.5517, 0.7519], ["O", 0.7007, 0.1284, 0.7372], ["Ge", 0.9501, 0.8518, 0.585], ["Si", 0.189, 0.0621, 0.8398], ["O", 0.9976, 0.0995, 0.5272], ["Si", 0.659, 0.078, 0.4867], ["O", 0.7412, 0.1818, 0.6524], ["Ge", 0.7578, 0.157, 0.7887], ["O", 0.1198, 0.9363, 0.6838], ["Ge", 0.1114, 0.0717, 0.9243], ["Ge", 0.2254, 0.7939, 0.7778], ["O", 0.3547, 0.9117, 0.6878], ["O", 0.828, 0.3285, 0.7132], ["O", 0.7496, 0.046, 0.8697], ["O", 0.3959, 0.3367, 0.8741], ["O", 0.5995, 0.9713, 0.9217], ["O", 0.9737, 0.5396, 0.7719], ["Ge", 0.8063, 0.1769, 0.6994], ["O", 0.7985, 0.0183, 0.9479], ["O", 0.7139, 0.4573, 0.9416], ["Si", 0.904, 0.0073, 0.509], ["O", 0.486, 0.0168, 0.7635], ["O", 0.2584, 0.1131, 0.7047], ["O", 0.0629, 0.5208, 0.8442], ["O", 0.2329, 0.7018, 0.8915], ["O", 0.3812, 0.8859, 0.4437], ["O", 0.38, 0.5794, 0.4995], ["Si", 0.7717, 0.7367, 0.8743], ["O", 0.0465, 0.7453, 0.5661], ["O", 0.8395, 0.8071, 0.6185], ["O", 0.4167, 0.156, 0.5604], ["O", 0.2077, 0.9778, 0.5163], ["O", 0.9516, 0.9534, 0.4668], ["Ge", 0.5481, 0.2833, 0.8496], ["O", 0.9986, 0.7214, 0.7126], ["O", 0.6447, 0.6238, 0.7934], ["O", 0.657, 0.4221, 0.6633], ["O", 0.1383, 0.1381, 0.4555], ["O", 0.2012, 0.4928, 0.7781], ["Ge", 0.2189, 0.6029, 0.4975], ["O", 0.2778, 0.6899, 0.7444], ["O", 0.7969, 0.637, 0.482], ["O", 0.7203, 0.0003, 0.7936], ["O", 0.1572, 0.9255, 0.8519], ["O", 0.4798, 0.8529, 0.6224], ["O", 0.1551, 0.6645, 0.9784], ["O", 0.3906, 0.8905, 0.8891], ["O", 0.4201, 0.8549, 0.9723], ["O", 0.5767, 0.4326, 0.8378], ["Ge", 0.811, 0.4865, 0.4863], ["O", 0.2305, 0.5367, 0.6225], ["Si", 0.6776, 0.9611, 0.8406], ["Ge", 0.5673, 0.4918, 0.79], ["O", 0.0182, 0.6023, 0.9158], ["Si", 0.825, 0.3643, 0.9278], ["Ge", 0.3312, 0.9046, 0.4955], ["O", 0.9859, 0.9979, 0.907], ["O", 0.6368, 0.8127, 0.746], ["O", 0.5823, 0.1848, 0.5072], ["O", 0.5899, 0.2605, 0.5983], ["O", 0.3197, 0.7808, 0.8188], ["O", 0.0895, 0.2362, 0.7338], ["Ge", 0.7916, 0.6643, 0.6268], ["O", 0.8719, 0.4312, 0.5293], ["O", 0.8262, 0.3615, 0.602], ["O", 0.8662, 0.6419, 0.8568], ["O", 0.4719, 0.539, 0.9217], ["O", 0.3566, 0.2734, 0.4954], ["Ge", 0.6195, 0.9675, 0.7429], ["O", 0.732, 0.5952, 0.722], ["O", 0.6324, 0.0923, 0.439], ["O", 0.0749, 0.167, 0.6575], ["Ge", 0.7154, 0.4417, 0.7122], ["O", 0.9441, 0.8577, 0.9728], ["O", 0.2442, 0.7646, 0.4858], ["Si", 0.0738, 0.4727, 0.7983], ["Ge", 0.7039, 0.3136, 0.6289], ["O", 0.0793, 0.5123, 0.6897], ["O", 0.3245, 0.5044, 0.7065], ["O", 0.5729, 0.207, 0.8944], ["Ge", 0.6152, 0.5776, 0.9312], ["O", 0.838, 0.8163, 0.9066], ["Ge", 0.271, 0.8292, 0.8657], ["Si", 0.0089, 0.6294, 0.6759], ["O", 0.8925, 0.367, 0.9719], ["O", 0.7967, 0.5853, 0.5819], ["O", 0.8362, 0.746, 0.7731], ["O", 0.4603, 0.0916, 0.6355], ["O", 0.3895, 0.0843, 0.9502], ["Ge", 0.4524, 0.9541, 0.9308], ["O", 0.8744, 0.9084, 0.5421], ["O", 0.7113, 0.8238, 0.8421], ["O", 0.4407, 0.4109, 0.4435], ["Si", 0.711, 0.6947, 0.7579], ["O", 0.229, 0.322, 0.6716], ["Ge", 0.4052, 0.5387, 0.552], ["Si", 0.4419, 0.1666, 0.5133], ["Si", 0.0388, 0.2123, 0.7784], ["Si", 0.5204, 0.1355, 0.5944], ["O", 0.1915, 0.956, 0.9447], ["Ge", 0.1646, 0.623, 0.9282], ["O", 0.4817, 0.2064, 0.8099], ["O", 0.6223, 0.3994, 0.7516], ["O", 0.9037, 0.1662, 0.7735], ["O", 0.631, 0.1595, 0.9702], ["O", 0.397, 0.3414, 0.9659], ["O", 0.2276, 0.9291, 0.7537], ["O", 0.5743, 0.5961, 0.444], ["O", 0.0804, 0.7602, 0.7923], ["Si", 0.4551, 0.0667, 0.8085], ["O", 0.1076, 0.1143, 0.8044], ["O", 0.1934, 0.4362, 0.4962], ["Si", 0.2581, 0.3446, 0.5259], ["O", 0.8783, 0.5861, 0.6607], ["O", 0.1744, 0.1366, 0.8811], ["O", 0.0166, 0.4999, 0.5858], ["O", 0.7948, 0.2341, 0.9158], ["O", 0.3347, 0.4023, 0.561], ["Si", 0.2397, 0.9719, 0.7077], ["Ge", 0.0154, 0.0256, 0.66], ["O", 0.4245, 0.529, 0.7774], ["Ge", 0.1381, 0.1119, 0.5092], ["O", 0.1312, 0.6076, 0.451], ["O", 0.9995, 0.9782, 0.6108], ["O", 0.3209, 0.053, 0.822], ["O", 0.6239, 0.6497, 0.9776], ["O", 0.4086, 0.0566, 0.4848], ["Ge", 0.5675, 0.9044, 0.5463], ["Ge", 0.2177, 0.4747, 0.6698], ["O", 0.2464, 0.4863, 0.9346], ["O", 0.6625, 0.6631, 0.8926], ["O", 0.7055, 0.2513, 0.8231], ["O", 0.6267, 0.7735, 0.5639], ["Ge", 0.5344, 0.483, 0.4804], ["O", 0.0877, 0.1841, 0.9593], ["O", 0.2239, 0.6124, 0.5513], ["Si", 0.8806, 0.4705, 0.5762], ["Si", 0.8951, 0.9201, 0.933], ["Si", 0.9583, 0.5477, 0.8757], ["O", 0.0723, 0.6968, 0.6393], ["O", 0.7949, 0.0977, 0.4975], ["O", 0.8969, 0.4225, 0.4469]]}, "structure_after_r2scan": {"lattice_angstrom": [[11.355, 0.0, 0.0], [0.0, 11.355, 0.0], [0.0, 0.0, 33.395]], "sites_fractional": [["Ga", 0.0125, 0.0258, 0.428], ["In", 0.2694, 0.2717, 0.4333], ["Ga", 0.0133, 0.5042, 0.422], ["In", 0.2303, 0.7473, 0.4237], ["Ga", 0.4784, 0.9955, 0.4277], ["In", 0.735, 0.2586, 0.4242], ["Ga", 0.4898, 0.5033, 0.4026], ["In", 0.7221, 0.703, 0.433], ["P", 0.1233, 0.3687, 0.3847], ["P", 0.3838, 0.1344, 0.3851], ["P", 0.1062, 0.8849, 0.384], ["P", 0.3663, 0.6381, 0.376], ["P", 0.62, 0.3736, 0.3729], ["P", 0.8853, 0.1366, 0.3859], ["P", 0.6129, 0.8632, 0.3899], ["P", 0.8892, 0.6346, 0.3845], ["Ga", 0.0011, 0.25, 0.3407], ["In", 0.251, 0.003, 0.3418], ["Ga", 0.9986, 0.7556, 0.3402], ["In", 0.2434, 0.4939, 0.3378], ["Ga", 0.4971, 0.2453, 0.3379], ["In", 0.749, 0.9958, 0.3448], ["Ga", 0.5029, 0.7549, 0.3398], ["In", 0.7623, 0.51, 0.3385], ["P", 0.1144, 0.125, 0.2975], ["P", 0.3856, 0.375, 0.2975], ["P", 0.1144, 0.625, 0.2975], ["P", 0.3856, 0.875, 0.2975], ["P", 0.6144, 0.125, 0.2975], ["P", 0.8856, 0.375, 0.2975], ["P", 0.6144, 0.625, 0.2975], ["P", 0.8856, 0.875, 0.2975], ["Ga", 0.0, 0.0, 0.255], ["In", 0.25, 0.25, 0.255], ["Ga", 0.0, 0.5, 0.255], ["In", 0.25, 0.75, 0.255], ["Ga", 0.5, 0.0, 0.255], ["In", 0.75, 0.25, 0.255], ["Ga", 0.5, 0.5, 0.255], ["In", 0.75, 0.75, 0.255], ["P", 0.1144, 0.375, 0.2125], ["P", 0.3856, 0.125, 0.2125], ["P", 0.1144, 0.875, 0.2125], ["P", 0.3856, 0.625, 0.2125], ["P", 0.6144, 0.375, 0.2125], ["P", 0.8856, 0.125, 0.2125], ["P", 0.6144, 0.875, 0.2125], ["P", 0.8856, 0.625, 0.2125], ["Ga", 0.0, 0.25, 0.17], ["In", 0.25, 0.0, 0.17], ["Ga", 0.0, 0.75, 0.17], ["In", 0.25, 0.5, 0.17], ["Ga", 0.5, 0.25, 0.17], ["In", 0.75, 0.0, 0.17], ["Ga", 0.5, 0.75, 0.17], ["In", 0.75, 0.5, 0.17], ["P", 0.1144, 0.125, 0.1275], ["P", 0.3856, 0.375, 0.1275], ["P", 0.1144, 0.625, 0.1275], ["P", 0.3856, 0.875, 0.1275], ["P", 0.6144, 0.125, 0.1275], ["P", 0.8856, 0.375, 0.1275], ["P", 0.6144, 0.625, 0.1275], ["P", 0.8856, 0.875, 0.1275], ["Ga", 0.9995, 0.0006, 0.0848], ["In", 0.2508, 0.2472, 0.0834], ["Ga", 0.002, 0.4977, 0.0843], ["In", 0.2539, 0.7449, 0.0852], ["Ga", 0.4983, 0.9997, 0.0854], ["In", 0.7452, 0.2564, 0.0847], ["Ga", 0.5077, 0.4939, 0.0848], ["In", 0.756, 0.7462, 0.0841], ["P", 0.1089, 0.3678, 0.0397], ["P", 0.3826, 0.1161, 0.0414], ["P", 0.1202, 0.8754, 0.0455], ["P", 0.3871, 0.615, 0.0419], ["P", 0.5997, 0.3626, 0.041], ["P", 0.8822, 0.1269, 0.0427], ["P", 0.6143, 0.8738, 0.0441], ["P", 0.893, 0.6217, 0.0402], ["Ga", 0.9843, 0.2491, 0.9961], ["In", 0.2625, 0.9749, 0.9976], ["Ga", 0.0198, 0.7499, 0.0023], ["In", 0.2606, 0.4779, 0.0002], ["Ga", 0.4559, 0.1865, 0.9782], ["In", 0.7162, 0.0315, 0.0053], ["Ga", 0.5039, 0.7451, 0.0031], ["In", 0.7488, 0.4855, 0.0072], ["O", 0.8601, 0.0323, 0.6941], ["O", 0.8652, 0.4153, 0.891], ["O", 0.4123, 0.8503, 0.5331], ["O", 0.4235, 0.6009, 0.5918], ["O", 0.1585, 0.2297, 0.5375], ["O", 0.5626, 0.958, 0.6896], ["O", 0.6151, 0.6578, 0.643], ["O", 0.6822, 0.3843, 0.4717], ["O", 0.5116, 0.9757, 0.84], ["O", 0.5412, 0.4717, 0.5294], ["O", 0.579, 0.0127, 0.5783], ["Ge", 0.3648, 0.3972, 0.9186], ["Ge", 0.9412, 0.6715, 0.7637], ["O", 0.0054, 0.3151, 0.8028], ["O", 0.6221, 0.9384, 0.5004], ["Ge", 0.6676, 0.1008, 0.9156], ["Si", 0.1298, 0.1949, 0.6932], ["Ge", 0.4381, 0.939, 0.6601], ["Ge", 0.5211, 0.7111, 0.6063], ["Ge", 0.0834, 0.5997, 0.5943], ["Si", 0.2723, 0.5295, 0.7515], ["O", 0.6681, 0.106, 0.7375], ["Ge", 0.9194, 0.8337, 0.5856], ["Si", 0.1611, 0.0446, 0.8405], ["O", 0.993, 0.0717, 0.5314], ["Si", 0.6543, 0.0758, 0.4898], ["O", 0.7041, 0.1632, 0.6525], ["Ge", 0.7286, 0.1356, 0.7889], ["O", 0.0815, 0.9178, 0.6858], ["Ge", 0.0915, 0.0567, 0.9254], ["Ge", 0.1925, 0.7734, 0.7779], ["O", 0.3173, 0.8912, 0.687], ["O", 0.791, 0.3072, 0.7145], ["O", 0.7264, 0.0349, 0.8694], ["O", 0.373, 0.3223, 0.8751], ["O", 0.576, 0.9602, 0.9191], ["O", 0.9382, 0.52, 0.7732], ["Ge", 0.7703, 0.1573, 0.6991], ["O", 0.7733, 0.0011, 0.9482], ["O", 0.6943, 0.4419, 0.9434], ["Si", 0.8907, 0.9948, 0.5108], ["O", 0.4555, 0.9969, 0.7648], ["O", 0.2241, 0.0929, 0.7049], ["O", 0.0368, 0.5021, 0.8441], ["O", 0.206, 0.6834, 0.8899], ["O", 0.3666, 0.8733, 0.4429], ["O", 0.3599, 0.5809, 0.5017], ["Si", 0.7505, 0.723, 0.8759], ["O", 0.0117, 0.7252, 0.5672], ["O", 0.8089, 0.7877, 0.6189], ["O", 0.3941, 0.1321, 0.5576], ["O", 0.2134, 0.9813, 0.517], ["O", 0.9327, 0.9461, 0.4672], ["Ge", 0.5239, 0.2683, 0.8492], ["O", 0.9666, 0.7004, 0.7135], ["O", 0.6035, 0.6118, 0.7919], ["O", 0.6265, 0.4052, 0.663], ["O", 0.1222, 0.1294, 0.4564], ["O", 0.1653, 0.4683, 0.7767], ["Ge", 0.2009, 0.594, 0.4985], ["O", 0.2419, 0.668, 0.7447], ["O", 0.7925, 0.6212, 0.4826], ["O", 0.6908, 0.9817, 0.7947], ["O", 0.1296, 0.9086, 0.8538], ["O", 0.4437, 0.8329, 0.6223], ["O", 0.1391, 0.6539, 0.9781], ["O", 0.3659, 0.867, 0.8907], ["O", 0.407, 0.8478, 0.9739], ["O", 0.549, 0.4177, 0.8367], ["Ge", 0.8128, 0.4712, 0.4854], ["O", 0.2002, 0.5171, 0.6222], ["Si", 0.6508, 0.9467, 0.8422], ["Ge", 0.5313, 0.4765, 0.7891], ["O", 0.996, 0.5815, 0.9168], ["Si", 0.8054, 0.3505, 0.929], ["Ge", 0.3175, 0.8887, 0.4943], ["O", 0.9637, 0.9855, 0.9091], ["O", 0.6099, 0.7978, 0.744], ["O", 0.5715, 0.1775, 0.5106], ["O", 0.5519, 0.2446, 0.5994], ["O", 0.29, 0.7652, 0.8182], ["O", 0.059, 0.218, 0.735], ["Ge", 0.7611, 0.6448, 0.627], ["O", 0.8559, 0.4135, 0.5304], ["O", 0.7918, 0.3378, 0.6011], ["O", 0.8448, 0.6291, 0.8578], ["O", 0.4521, 0.5254, 0.9247], ["O", 0.3421, 0.2548, 0.4944], ["Ge", 0.5866, 0.9512, 0.7418], ["O", 0.7026, 0.5758, 0.7226], ["O", 0.6337, 0.0971, 0.4419], ["O", 0.0385, 0.149, 0.659], ["Ge", 0.6813, 0.4235, 0.7123], ["O", 0.9234, 0.8485, 0.9752], ["O", 0.2219, 0.7601, 0.4871], ["Si", 0.0399, 0.4515, 0.7983], ["Ge", 0.6693, 0.2954, 0.6286], ["O", 0.0482, 0.4926, 0.69], ["O", 0.2925, 0.4844, 0.7062], ["O", 0.5565, 0.2015, 0.8952], ["Ge", 0.5966, 0.5624, 0.9329], ["O", 0.8189, 0.7995, 0.9087], ["Ge", 0.2457, 0.8129, 0.8656], ["Si", 0.9782, 0.61, 0.6762], ["O", 0.879, 0.3593, 0.9721], ["O", 0.7618, 0.5615, 0.5829], ["O", 0.8031, 0.7253, 0.7744], ["O", 0.4214, 0.0723, 0.6341], ["O", 0.369, 0.0726, 0.9493], ["Ge", 0.4307, 0.9411, 0.9301], ["O", 0.8502, 0.8944, 0.5421], ["O", 0.6865, 0.81, 0.8447], ["O", 0.4381, 0.4011, 0.4442], ["Si", 0.6784, 0.6776, 0.7573], ["O", 0.1952, 0.3025, 0.6722], ["Ge", 0.4019, 0.5219, 0.5487], ["Si", 0.4311, 0.1519, 0.5118], ["Si", 0.0074, 0.1923, 0.7792], ["Si", 0.4894, 0.1164, 0.5944], ["O", 0.1713, 0.9409, 0.9459], ["Ge", 0.1424, 0.6076, 0.9281], ["O", 0.4509, 0.1884, 0.8115], ["O", 0.5826, 0.3841, 0.7502], ["O", 0.8741, 0.1421, 0.7739], ["O", 0.6108, 0.1453, 0.9701], ["O", 0.379, 0.33, 0.9669], ["O", 0.1954, 0.909, 0.7541], ["O", 0.5733, 0.5851, 0.4442], ["O", 0.0478, 0.7401, 0.7931], ["Si", 0.4268, 0.0485, 0.8095], ["O", 0.0785, 0.0964, 0.8054], ["O", 0.1896, 0.4216, 0.4914], ["Si", 0.2456, 0.3333, 0.5239], ["O", 0.8468, 0.568, 0.6614], ["O", 0.1503, 0.1209, 0.8815], ["O", 0.9816, 0.4798, 0.5914], ["O", 0.7785, 0.218, 0.919], ["O", 0.326, 0.3902, 0.5583], ["Si", 0.2043, 0.9519, 0.708], ["Ge", 0.9804, 0.0072, 0.6608], ["O", 0.3856, 0.5072, 0.779], ["Ge", 0.1254, 0.1034, 0.5097], ["O", 0.1205, 0.5999, 0.4509], ["O", 0.9682, 0.9594, 0.6118], ["O", 0.2927, 0.0319, 0.8229], ["O", 0.6112, 0.6374, 0.9788], ["O", 0.4132, 0.0443, 0.4807], ["Ge", 0.5553, 0.8932, 0.5459], ["Ge", 0.1858, 0.4552, 0.6692], ["O", 0.2273, 0.4737, 0.9354], ["O", 0.6426, 0.6477, 0.8942], ["O", 0.6762, 0.2358, 0.8214], ["O", 0.607, 0.7613, 0.5653], ["Ge", 0.5438, 0.4639, 0.4778], ["O", 0.0765, 0.1687, 0.9614], ["O", 0.1781, 0.5872, 0.5501], ["Si", 0.8499, 0.4494, 0.5775], ["Si", 0.8736, 0.906, 0.9345], ["Si", 0.9347, 0.5317, 0.876], ["O", 0.0436, 0.6777, 0.6402], ["O", 0.7885, 0.0953, 0.5024], ["O", 0.9003, 0.4109, 0.4472]]}, "definitions": "The barrier for holes is the channel's valence edge less the insulator's, and that for electrons is the insulator's conduction edge less the channel's. By our own rule, the glass's valence edge passes over one filled level for every 20 anions, which in oxides usually puts it 0.2 to 0.7 eV under the highest, and with nitrogen can put it further. Its conduction edge passes over up to as many empty levels that are spread over fewer than ten atoms.", "run_times": ["r²SCAN and HSE06 on the channel's crystal in our DFT code (8 atoms): 85 s on 16 vCPUs (Intel Xeon).", "melt, quench and vibrations of the glass with PET-MAD, 6 runs (114 atoms): 2,387 to 2,602 s each on 4 vCPUs (AMD EPYC).", "r²SCAN relaxation of the glass in our DFT code, 6 runs (114 atoms): 89 to 183 s each on 16 vCPUs (AMD EPYC).", "levels of the glass in our DFT code, once with HSE06 and twice with dielectric-dependent PBE0, 6 runs (114 atoms): 333 to 648 s each on 16 vCPUs (AMD EPYC, Intel Xeon).", "melt and quench of the insulator on the channel with PET-MAD, 10 runs (250 atoms): 552 to 1,402 s each on 16 vCPUs (AMD EPYC, Intel Xeon).", "r²SCAN relaxation of the stack in our DFT code, 10 runs (250 atoms): 183 to 665 s each on 16 vCPUs (AMD EPYC, Intel Xeon)."]}